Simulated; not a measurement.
{"formula": "AuZn6Ga", "space_group": "P-1", "property": "relaxed structure and formation energy", "method": {"name": "r²SCAN", "program": "dft", "known_error": "On alloys and other crystals with few anions or none in our tests, it missed measured formation enthalpies by 0.05 eV per atom and volumes by 1.5% on average. Its competing phases and elements may have used any of our builds. Put on one zero, their energies agreed within 0.13 meV per atom in nine of ten, but about one magnetic run in fifty ended in another state."}, "notes": ["The values with spin–orbit coupling rest on a further run, with no atom moved. All the others leave it out.", "The hull is built from a list of measured and predicted phases of these elements, in the same method. Most of those were relaxed by a learned potential and then loosely by DFT, which in a few left the potential's cell as it was.", "In our tests the cohesive energies of 22 transition metals missed by 0.4 eV per atom on average, and a compound carries its elements' errors in proportion.", "The states at the Fermi level are averaged over about 0.1 eV.", "A label such as Zn1 counts that element's sites, in the structure's order.", "The formation energy is relative to fcc Au, hcp Zn and α-Ga.", "Our list of phases has no other structure of this formula, so none was compared."], "structure": {"cell": {"a": 4.504, "b": 5.588, "c": 6.01, "alpha": 110.93, "beta": 105.12, "gamma": 104.08}, "sites": [["Au", "1a", 0, 0, 0], ["Zn", "2i", 0.1377, 0.6708, 0.2493], ["Zn", "2i", 0.2605, 0.2919, 0.5037], ["Zn", "2i", 0.373, 0.8792, 0.7415], ["Ga", "1e", 0.5, 0.5, 0]], "relaxed_in": "r²SCAN", "before_relaxation": {"source": "a calculated one from the Alexandria database", "space_group": "P-1", "cell": {"a": 4.647, "b": 5.498, "c": 6.114, "alpha": 110.54, "beta": 105.59, "gamma": 104.12}, "sites": [["Au", "1a", 0, 0, 0], ["Zn", "2i", 0.1359, 0.6625, 0.2511], ["Zn", "2i", 0.2576, 0.2864, 0.5028], ["Zn", "2i", 0.3742, 0.88, 0.7448], ["Ga", "1e", 0.5, 0.5, 0]]}}, "values": {"formation_energy_eV_per_atom": -0.031, "energy_above_hull_meV_per_atom": 59, "cohesive_energy_eV_per_atom": 1.92, "band_gap_eV": 0.0, "states_at_fermi_level_per_eV_per_atom": 0.24, "unenhanced_sommerfeld_coefficient_mJ_per_K2_per_mol_of_atoms": 0.57, "density_g_per_cm3": 8.65, "volume_Å3_per_atom": 15.82, "magnetic_order": "none", "formation_energy_with_spin_orbit_eV_per_atom": -0.036, "band_gap_with_spin_orbit_eV": 0.0, "states_at_fermi_level_with_spin_orbit_per_eV_per_atom": 0.24, "dimensions_of_bonding": 3, "is_polar": false, "nearest_neighbours_Å": {"Zn–Zn": 2.56, "Zn–Ga": 2.58, "Au–Zn": 2.62}, "neighbours": {"Au": "10 Zn (6 at 2.62, 2 at 2.84 and 2 at 3.32 Å) and 2 Ga at 3.13 Å [distorted cuboctahedron]", "Zn1": "7 Zn at 2.56 to 3.09 Å, 2 Ga at 2.61 Å and 2 Au at 2.84 and 3.32 Å", "Zn2": "1 Ga at 2.58 Å, 9 Zn at 2.59 to 3.19 Å and 1 Au at 2.62 Å", "Zn3": "7 Zn at 2.56 to 3.19 Å, 2 Au at 2.62 Å and 2 Ga at 3.08 and 3.12 Å", "Ga": "10 Zn (6 at 2.58 to 2.61 and 4 at 3.08 to 3.12 Å) and 2 Au at 3.13 Å [distorted cuboctahedron]"}, "lowest_mixture_of_other_formulas": [{"formula": "AuZn3", "space_group": "Pm-3n", "share_of_atoms": 0.5, "formation_energy_eV_per_atom": -0.18, "structure_is_from": "the Materials Project"}, {"formula": "Zn", "share_of_atoms": 0.375}, {"formula": "Ga", "share_of_atoms": 0.125}], "energy_above_that_mixture_meV_per_atom": 59}, "notes_on_the_results": {"notes": ["DFT reaches this structure both by itself and after a learned potential has taken the relaxation's first steps. No distortion of lower symmetry was looked for, except any that an order of spins or orbitals brings, so the crystal may be unstable against one.", "No lower state came from starting with parallel spins."]}, "run_times": {"relaxation_and_ground_state": ["The learned potential PET-MAD, first guess at the structure, which DFT may not use (8 atoms): 11 s on 4 vCPUs (AMD EPYC).", "r²SCAN single point, 3 runs (8 atoms): from 12 s (80 k-points, spin-polarised) to 20 s (288 k-points, light settings) on 4 vCPUs (AMD EPYC), summing to 45 s.", "r²SCAN single point, 3 runs (8 atoms): from 9 s (288 k-points, spin-polarised, light settings) to 14 s (792 k-points) on 16 vCPUs (AMD EPYC), summing to 33 s.", "r²SCAN relaxation, 4 runs (8 atoms): from 7 s (120 k-points, 5 steps) to 38 s (792 k-points, 7 steps) on 16 vCPUs (AMD EPYC), summing to 94 s.", "r²SCAN single point with band energies (8 atoms, 378 k-points, bands at 934 k-points): 17 s on 16 vCPUs (AMD EPYC).", "r²SCAN single point with density of states (8 atoms, 175 k-points, 1,400-point k-mesh for the density of states): 14 s on 16 vCPUs (AMD EPYC).", "r²SCAN+SOC single point with density of states (8 atoms, 175 k-points, 1,400-point k-mesh for the density of states): 38 s on 16 vCPUs (AMD EPYC).", "Together these used 56 vCPU-minutes."]}}